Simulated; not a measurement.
{"material": "amorphous Si₀.₆Nb₀.₄O₁.₆N₀.₄ on GaN", "family": "amorphous insulators on GaN and silicon carbide", "design": {"channel": "GaN", "host": "Si", "guest": "Nb", "share": 0.4, "nitrogen": 0.2}, "what": "one periodic stack of amorphous Si₀.₆Nb₀.₄O₁.₆N₀.₄ and GaN(0001), with two interfaces", "formula": "Ga120Nb16H18N138O70Si24", "method": "Quenched from the melt with the learned potential PET-MAD, and partly relaxed in r²SCAN with the channel's inner planes held. The barriers use this stack's line-up, HSE06 edges for the channel, and dielectric-dependent PBE0 edges for the vibrating glass. The channel is two mirrored halves, whose backs are capped with hydrogen and face each other across a gap.", "check_against_measurements": {"summary": "Barriers for holes were compared with 18 photoemission values from three groups, mostly of simple oxides on GaN. A change of insulator within one group's values was 0.63 eV off, against 1.03 eV for predicting no change, but among the metal oxides alone it was hardly better than predicting no change. Barriers for electrons failed the same check (1.6 eV off, no better than no change), and oxynitrides, the interface's own dipole and the other properties are unchecked.", "properties": {"barrier for holes": {"bar": "missed, with an error in a change of 0.63 eV, where 0.5 was allowed and predicting no change gives 1.03", "least_change_taken_as_resolved": "0.65 eV"}}, "failed": {"barrier for electrons": "an error in a change of 1.63 eV, against a bar of 0.50 and 1.60 for predicting no change"}}, "known_limit": "Against 12 measured cases on GaN and SiC, ten of this method's conduction edges were within about 0.8 eV, as often high as low. MgO's was about 3 eV too low, and that of an oxide of Al and Ti 1.5 eV too high. So a change in the barrier for electrons between insulators was no better than predicting none.", "caveats": ["By our own rule, a cell is partly crystallised if its cations' strongest Bragg peak is over half a perfect crystal's. Glassy ones have 0.15 to 0.4 of it, and some lie between.", "The hybrid's gaps of these glasses can miss those of real films by about 2 eV either way. Silica's is 9.9 eV against a measured 8.9 (Afanas'ev and Stesmans, 2000), and MgO's barriers on GaN are 2.3 eV for holes and 0.1 for electrons, against a measured 1.2 and 2.8 (Supardan and colleagues, 2019)."], "against_photoemission": "This very pair wasn't compared. In the check's SiO₂ on GaN, the barrier for holes is within 0.1 eV of the median of 2 series of measurements (whose values span 1.2 eV). Nitrogen moves the valence edge, and this design may miss by another amount.", "quench_ps": 13.8, "partly_crystallised": false, "strongest_bragg_peak_of_the_cations": 0.185, "barriers_ev": {"electrons": 1.076, "holes": 0.965}, "r2scan_gap_at_one_k_point_ev": 1.889, "largest_force_left_ev_angstrom": 0.091, "structure_from_learned_potential": {"lattice_angstrom": [[9.567, 5.524, 0.0], [-9.567, 5.524, 0.0], [0.0, 0.0, 48.632]], "sites_fractional": [["Ga", 0.016, 0.5071, 0.5754], ["Ga", 0.1675, 0.8379, 0.5757], ["Ga", 0.0006, 0.0008, 0.5778], ["Ga", 0.1523, 0.3295, 0.5754], ["Ga", 0.3241, 0.653, 0.5782], ["Ga", 0.3323, 0.1814, 0.5799], ["Ga", 0.5004, 0.5169, 0.5777], ["Ga", 0.6436, 0.8092, 0.5791], ["Ga", 0.4975, 0.9954, 0.5771], ["Ga", 0.6686, 0.3388, 0.5764], ["Ga", 0.8392, 0.6722, 0.577], ["Ga", 0.8336, 0.1627, 0.5718], ["N", 0.1731, 0.6771, 0.5619], ["N", 0.3372, 0.0126, 0.5663], ["N", 0.1659, 0.1664, 0.5632], ["N", 0.3257, 0.4911, 0.5631], ["N", 0.4906, 0.8264, 0.5636], ["N", 0.5009, 0.343, 0.5653], ["N", 0.6726, 0.6659, 0.5624], ["N", 0.8216, 0.9872, 0.5668], ["N", 0.6654, 0.1672, 0.5649], ["N", 0.8417, 0.5029, 0.5655], ["N", 0.0012, 0.8377, 0.5624], ["N", 0.991, 0.3313, 0.561], ["Ga", 0.1686, 0.6687, 0.5228], ["Ga", 0.3336, 0.0023, 0.5246], ["Ga", 0.1672, 0.1661, 0.5236], ["Ga", 0.3328, 0.4993, 0.5233], ["Ga", 0.4985, 0.8317, 0.5238], ["Ga", 0.4987, 0.3347, 0.5243], ["Ga", 0.6676, 0.6664, 0.5232], ["Ga", 0.8318, 0.9958, 0.5241], ["Ga", 0.6654, 0.1667, 0.5234], ["Ga", 0.8351, 0.5013, 0.5241], ["Ga", 0.0, 0.8337, 0.5232], ["Ga", 0.0001, 0.3341, 0.5217], ["N", 0.0, 0.5, 0.5104], ["N", 0.1667, 0.8333, 0.5104], ["N", 0.0, 0.0, 0.5104], ["N", 0.1667, 0.3333, 0.5104], ["N", 0.3333, 0.6667, 0.5104], ["N", 0.3333, 0.1667, 0.5104], ["N", 0.5, 0.5, 0.5104], ["N", 0.6667, 0.8333, 0.5104], ["N", 0.5, 0.0, 0.5104], ["N", 0.6667, 0.3333, 0.5104], ["N", 0.8333, 0.6667, 0.5104], ["N", 0.8333, 0.1667, 0.5104], ["Ga", 0.0, 0.5, 0.4701], ["Ga", 0.1667, 0.8333, 0.4701], ["Ga", 0.0, 0.0, 0.4701], ["Ga", 0.1667, 0.3333, 0.4701], ["Ga", 0.3333, 0.6667, 0.4701], ["Ga", 0.3333, 0.1667, 0.4701], ["Ga", 0.5, 0.5, 0.4701], ["Ga", 0.6667, 0.8333, 0.4701], ["Ga", 0.5, 0.0, 0.4701], ["Ga", 0.6667, 0.3333, 0.4701], ["Ga", 0.8333, 0.6667, 0.4701], ["Ga", 0.8333, 0.1667, 0.4701], ["N", 0.1667, 0.6667, 0.457], ["N", 0.3333, 1.0, 0.457], ["N", 0.1667, 0.1667, 0.457], ["N", 0.3333, 0.5, 0.457], ["N", 0.5, 0.8333, 0.457], ["N", 0.5, 0.3333, 0.457], ["N", 0.6667, 0.6667, 0.457], ["N", 0.8333, 1.0, 0.457], ["N", 0.6667, 0.1667, 0.457], ["N", 0.8333, 0.5, 0.457], ["N", 0.0, 0.8333, 0.457], ["N", 1.0, 0.3333, 0.457], ["Ga", 0.1667, 0.6667, 0.4167], ["Ga", 0.3333, 1.0, 0.4167], ["Ga", 0.1667, 0.1667, 0.4167], ["Ga", 0.3333, 0.5, 0.4167], ["Ga", 0.5, 0.8333, 0.4167], ["Ga", 0.5, 0.3333, 0.4167], ["Ga", 0.6667, 0.6667, 0.4167], ["Ga", 0.8333, 1.0, 0.4167], ["Ga", 0.6667, 0.1667, 0.4167], ["Ga", 0.8333, 0.5, 0.4167], ["Ga", 0.0, 0.8333, 0.4167], ["Ga", 1.0, 0.3333, 0.4167], ["N", 0.0, 0.5, 0.4036], ["N", 0.1667, 0.8333, 0.4036], ["N", 0.0, 0.0, 0.4036], ["N", 0.1667, 0.3333, 0.4036], ["N", 0.3333, 0.6667, 0.4036], ["N", 0.3333, 0.1667, 0.4036], ["N", 0.5, 0.5, 0.4036], ["N", 0.6667, 0.8333, 0.4036], ["N", 0.5, 0.0, 0.4036], ["N", 0.6667, 0.3333, 0.4036], ["N", 0.8333, 0.6667, 0.4036], ["N", 0.8333, 0.1667, 0.4036], ["Ga", 0.0, 0.5, 0.3633], ["Ga", 0.1667, 0.8333, 0.3633], ["Ga", 0.0, 0.0, 0.3633], ["Ga", 0.1667, 0.3333, 0.3633], ["Ga", 0.3333, 0.6667, 0.3633], ["Ga", 0.3333, 0.1667, 0.3633], ["Ga", 0.5, 0.5, 0.3633], ["Ga", 0.6667, 0.8333, 0.3633], ["Ga", 0.5, 0.0, 0.3633], ["Ga", 0.6667, 0.3333, 0.3633], ["Ga", 0.8333, 0.6667, 0.3633], ["Ga", 0.8333, 0.1667, 0.3633], ["N", 0.1667, 0.6667, 0.3502], ["N", 0.3333, 1.0, 0.3502], ["N", 0.1667, 0.1667, 0.3502], ["N", 0.3333, 0.5, 0.3502], ["N", 0.5, 0.8333, 0.3502], ["N", 0.5, 0.3333, 0.3502], ["N", 0.6667, 0.6667, 0.3502], ["N", 0.8333, 1.0, 0.3502], ["N", 0.6667, 0.1667, 0.3502], ["N", 0.8333, 0.5, 0.3502], ["N", 0.0, 0.8333, 0.3502], ["N", 1.0, 0.3333, 0.3502], ["H", 0.3333, 1.0, 0.3292], ["H", 0.1667, 0.1667, 0.3292], ["H", 0.3333, 0.5, 0.3292], ["H", 0.5, 0.8333, 0.3292], ["H", 0.6667, 0.6667, 0.3292], ["H", 0.6667, 0.1667, 0.3292], ["H", 0.8333, 0.5, 0.3292], ["H", 0.0, 0.8333, 0.3292], ["H", 1.0, 0.3333, 0.3292], ["Ga", 0.0055, 0.5024, 0.0025], ["Ga", 0.1676, 0.8385, 0.0031], ["Ga", 0.9945, 0.0, 0.9995], ["Ga", 0.1658, 0.3341, 0.9995], ["Ga", 0.3373, 0.678, 0.9995], ["Ga", 0.3273, 0.1664, 0.9995], ["Ga", 0.4969, 0.4993, 0.9991], ["Ga", 0.6668, 0.8359, 0.9974], ["Ga", 0.4981, 0.0058, 0.0026], ["Ga", 0.6659, 0.3372, 0.9994], ["Ga", 0.8384, 0.6686, 0.9995], ["Ga", 0.8349, 0.174, 0.0008], ["N", 0.1708, 0.6725, 0.0142], ["N", 0.3299, 0.0043, 0.015], ["N", 0.1606, 0.1661, 0.0133], ["N", 0.3325, 0.5061, 0.0119], ["N", 0.5047, 0.8401, 0.0135], ["N", 0.4962, 0.3328, 0.0126], ["N", 0.6687, 0.6678, 0.0109], ["N", 0.8284, 0.0024, 0.0125], ["N", 0.6669, 0.1727, 0.0132], ["N", 0.8359, 0.5019, 0.0132], ["N", 0.9985, 0.8348, 0.0135], ["N", 0.0029, 0.3363, 0.015], ["Ga", 0.168, 0.6673, 0.054], ["Ga", 0.3329, 0.0011, 0.0544], ["Ga", 0.1656, 0.1664, 0.0531], ["Ga", 0.3328, 0.5007, 0.0527], ["Ga", 0.5012, 0.8339, 0.0534], ["Ga", 0.4992, 0.3329, 0.0529], ["Ga", 0.667, 0.6671, 0.0524], ["Ga", 0.8322, 1.0, 0.0528], ["Ga", 0.6674, 0.1681, 0.0534], ["Ga", 0.8334, 0.5001, 0.0534], ["Ga", 0.9993, 0.8336, 0.0536], ["Ga", 0.0008, 0.3333, 0.0541], ["N", 0.0, 0.5, 0.0666], ["N", 0.1667, 0.8333, 0.0666], ["N", 0.0, 0.0, 0.0666], ["N", 0.1667, 0.3333, 0.0666], ["N", 0.3333, 0.6667, 0.0666], ["N", 0.3333, 0.1667, 0.0666], ["N", 0.5, 0.5, 0.0666], ["N", 0.6667, 0.8333, 0.0666], ["N", 0.5, 0.0, 0.0666], ["N", 0.6667, 0.3333, 0.0666], ["N", 0.8333, 0.6667, 0.0666], ["N", 0.8333, 0.1667, 0.0666], ["Ga", 0.0, 0.5, 0.1068], ["Ga", 0.1667, 0.8333, 0.1068], ["Ga", 0.0, 0.0, 0.1068], ["Ga", 0.1667, 0.3333, 0.1068], ["Ga", 0.3333, 0.6667, 0.1068], ["Ga", 0.3333, 0.1667, 0.1068], ["Ga", 0.5, 0.5, 0.1068], ["Ga", 0.6667, 0.8333, 0.1068], ["Ga", 0.5, 0.0, 0.1068], ["Ga", 0.6667, 0.3333, 0.1068], ["Ga", 0.8333, 0.6667, 0.1068], ["Ga", 0.8333, 0.1667, 0.1068], ["N", 0.1667, 0.6667, 0.12], ["N", 0.3333, 1.0, 0.12], ["N", 0.1667, 0.1667, 0.12], ["N", 0.3333, 0.5, 0.12], ["N", 0.5, 0.8333, 0.12], ["N", 0.5, 0.3333, 0.12], ["N", 0.6667, 0.6667, 0.12], ["N", 0.8333, 1.0, 0.12], ["N", 0.6667, 0.1667, 0.12], ["N", 0.8333, 0.5, 0.12], ["N", 0.0, 0.8333, 0.12], ["N", 1.0, 0.3333, 0.12], ["Ga", 0.1667, 0.6667, 0.1602], ["Ga", 0.3333, 1.0, 0.1602], ["Ga", 0.1667, 0.1667, 0.1602], ["Ga", 0.3333, 0.5, 0.1602], ["Ga", 0.5, 0.8333, 0.1602], ["Ga", 0.5, 0.3333, 0.1602], ["Ga", 0.6667, 0.6667, 0.1602], ["Ga", 0.8333, 1.0, 0.1602], ["Ga", 0.6667, 0.1667, 0.1602], ["Ga", 0.8333, 0.5, 0.1602], ["Ga", 0.0, 0.8333, 0.1602], ["Ga", 1.0, 0.3333, 0.1602], ["N", 0.0, 0.5, 0.1734], ["N", 0.1667, 0.8333, 0.1734], ["N", 0.0, 0.0, 0.1734], ["N", 0.1667, 0.3333, 0.1734], ["N", 0.3333, 0.6667, 0.1734], ["N", 0.3333, 0.1667, 0.1734], ["N", 0.5, 0.5, 0.1734], ["N", 0.6667, 0.8333, 0.1734], ["N", 0.5, 0.0, 0.1734], ["N", 0.6667, 0.3333, 0.1734], ["N", 0.8333, 0.6667, 0.1734], ["N", 0.8333, 0.1667, 0.1734], ["Ga", 0.0, 0.5, 0.2136], ["Ga", 0.1667, 0.8333, 0.2136], ["Ga", 0.0, 0.0, 0.2136], ["Ga", 0.1667, 0.3333, 0.2136], ["Ga", 0.3333, 0.6667, 0.2136], ["Ga", 0.3333, 0.1667, 0.2136], ["Ga", 0.5, 0.5, 0.2136], ["Ga", 0.6667, 0.8333, 0.2136], ["Ga", 0.5, 0.0, 0.2136], ["Ga", 0.6667, 0.3333, 0.2136], ["Ga", 0.8333, 0.6667, 0.2136], ["Ga", 0.8333, 0.1667, 0.2136], ["N", 0.1667, 0.6667, 0.2268], ["N", 0.3333, 1.0, 0.2268], ["N", 0.1667, 0.1667, 0.2268], ["N", 0.3333, 0.5, 0.2268], ["N", 0.5, 0.8333, 0.2268], ["N", 0.5, 0.3333, 0.2268], ["N", 0.6667, 0.6667, 0.2268], ["N", 0.8333, 1.0, 0.2268], ["N", 0.6667, 0.1667, 0.2268], ["N", 0.8333, 0.5, 0.2268], ["N", 0.0, 0.8333, 0.2268], ["N", 1.0, 0.3333, 0.2268], ["H", 0.3333, 1.0, 0.2478], ["H", 0.1667, 0.1667, 0.2478], ["H", 0.3333, 0.5, 0.2478], ["H", 0.5, 0.8333, 0.2478], ["H", 0.6667, 0.6667, 0.2478], ["H", 0.6667, 0.1667, 0.2478], ["H", 0.8333, 0.5, 0.2478], ["H", 0.0, 0.8333, 0.2478], ["H", 1.0, 0.3333, 0.2478], ["N", 0.8034, 0.0236, 0.9155], ["Si", 0.4886, 0.9092, 0.8517], ["O", 0.5662, 0.3227, 0.6715], ["Si", 0.562, 0.2528, 0.7403], ["Si", 0.6681, 0.042, 0.9047], ["Nb", 0.3548, 0.9251, 0.9383], ["Nb", 0.309, 0.3508, 0.8672], ["O", 0.8622, 0.1377, 0.7346], ["O", 0.5303, 0.3498, 0.7194], ["O", 0.1385, 0.8118, 0.6126], ["Si", 0.0317, 0.2428, 0.8302], ["O", 0.4941, 0.0785, 0.7962], ["N", 0.0486, 0.5082, 0.9635], ["N", 0.5897, 0.9279, 0.8221], ["O", 0.8609, 0.4886, 0.9218], ["Nb", 0.6352, 0.5077, 0.6927], ["Nb", 0.2885, 0.1803, 0.7192], ["Si", 0.4992, 0.7771, 0.9414], ["N", 0.5773, 0.3507, 0.8259], ["O", 0.4585, 0.0348, 0.9671], ["O", 0.3177, 0.05, 0.9192], ["N", 0.5166, 0.9213, 0.9222], ["O", 0.0961, 0.0771, 0.9194], ["Si", 0.2321, 0.655, 0.7124], ["O", 0.4818, 0.4724, 0.8815], ["O", 0.6439, 0.9568, 0.71], ["O", 0.3251, 0.3018, 0.9171], ["O", 0.1346, 0.3192, 0.9618], ["O", 0.3701, 0.9597, 0.8498], ["O", 0.2185, 0.5167, 0.6967], ["Si", 0.8512, 0.3481, 0.9055], ["O", 0.0502, 0.0712, 0.6644], ["N", 0.1321, 0.1404, 0.7424], ["Nb", 0.4701, 0.495, 0.9237], ["Nb", 0.6871, 0.6929, 0.7604], ["O", 0.1653, 0.8273, 0.9639], ["N", 0.2029, 0.728, 0.9176], ["O", 0.343, 0.4179, 0.8309], ["O", 0.0468, 0.3945, 0.8354], ["N", 0.2185, 0.0276, 0.6976], ["O", 0.6668, 0.3744, 0.9624], ["Si", 0.7392, 0.0006, 0.8426], ["Si", 0.0075, 0.3396, 0.9519], ["O", 0.5261, 0.9755, 0.6135], ["Nb", 0.0585, 0.6562, 0.9433], ["N", 0.6428, 0.0136, 0.8698], ["O", 0.865, 0.3791, 0.8731], ["O", 0.1215, 0.3459, 0.6498], ["Si", 0.9835, 0.4791, 0.8506], ["Si", 0.3381, 0.4794, 0.6872], ["Nb", 0.1747, 0.5451, 0.6407], ["O", 0.4882, 0.9775, 0.6676], ["O", 0.392, 0.8086, 0.7835], ["O", 0.0325, 0.2039, 0.6046], ["O", 0.6361, 0.0019, 0.7647], ["O", 0.2246, 0.4449, 0.8831], ["N", 0.4274, 0.6395, 0.9192], ["N", 0.1486, 0.5126, 0.6039], ["O", 0.6542, 0.1908, 0.7273], ["Si", 0.0609, 0.9513, 0.6821], ["Si", 0.2535, 0.1488, 0.9314], ["O", 0.8646, 0.1352, 0.8274], ["O", 0.8285, 0.5669, 0.6867], ["Si", 0.2797, 0.3861, 0.7994], ["O", 0.2747, 0.1504, 0.9636], ["O", 0.3127, 0.7431, 0.6383], ["O", 0.6459, 0.348, 0.6142], ["Si", 0.75, 0.5056, 0.9431], ["O", 0.9375, 0.9148, 0.7055], ["Nb", 0.27, 0.6356, 0.8884], ["Si", 0.5257, 0.6526, 0.642], ["Si", 0.5315, 0.9563, 0.7915], ["Nb", 0.5229, 0.3596, 0.6376], ["O", 0.2916, 0.3174, 0.6908], ["O", 0.6648, 0.5514, 0.9233], ["O", 0.7059, 0.2055, 0.9109], ["O", 0.1075, 0.1998, 0.8532], ["O", 0.1013, 0.6742, 0.7026], ["O", 0.3722, 0.7528, 0.963], ["Si", 0.3583, 0.6642, 0.7688], ["Si", 0.88, 0.8217, 0.8639], ["O", 0.5094, 0.6831, 0.7585], ["O", 0.8683, 0.6457, 0.9602], ["N", 0.3996, 0.7466, 0.8645], ["O", 0.1037, 0.6087, 0.867], ["O", 0.8585, 0.2254, 0.9645], ["O", 0.6354, 0.8082, 0.9594], ["Nb", 0.9057, 0.9481, 0.9265], ["O", 0.8813, 0.816, 0.8972], ["N", 0.597, 0.5499, 0.6526], ["O", 0.3767, 0.3399, 0.7826], ["O", 0.624, 0.3289, 0.7693], ["O", 0.4683, 0.4835, 0.9619], ["N", 0.5632, 0.8092, 0.6571], ["O", 0.3832, 0.7798, 0.7035], ["O", 0.0437, 0.8904, 0.8532], ["Nb", 0.7385, 0.5321, 0.8236], ["O", 0.3178, 0.1733, 0.87], ["O", 0.4934, 0.5676, 0.7003], ["O", 0.1159, 0.2645, 0.8011], ["N", 0.5166, 0.6596, 0.6068], ["O", 0.8393, 0.883, 0.7622], ["O", 0.3988, 0.1365, 0.746], ["O", 0.8076, 0.9056, 0.8513], ["Nb", 0.2392, 0.0228, 0.8475], ["O", 0.0209, 0.5602, 0.6544], ["Si", 0.993, 0.6532, 0.677], ["Si", 0.4689, 0.8813, 0.6402], ["Nb", 0.9478, 0.025, 0.7361], ["O", 0.987, 0.3481, 0.9186], ["O", 0.9297, 0.9375, 0.9646], ["Nb", 0.1327, 0.1962, 0.6348], ["O", 0.7833, 0.6619, 0.8526], ["O", 0.0354, 0.9794, 0.6158], ["O", 0.9027, 0.5183, 0.8268], ["O", 0.2427, 0.6351, 0.7449], ["O", 0.8604, 0.7058, 0.6143], ["O", 0.2794, 0.1031, 0.814], ["O", 0.7117, 0.6181, 0.7285], ["Nb", 0.4736, 0.2422, 0.7967], ["Si", 0.0115, 0.823, 0.6261], ["N", 0.0204, 0.8086, 0.6621], ["Si", 0.6933, 0.0718, 0.7348], ["Si", 0.5256, 0.8779, 0.6868], ["O", 0.2902, 0.5284, 0.7881], ["N", 0.3269, 0.2499, 0.6207], ["O", 0.3607, 0.5391, 0.6543], ["N", 0.718, 0.6152, 0.7913]]}, "structure_after_r2scan": {"lattice_angstrom": [[9.567, 5.524, 0.0], [-9.567, 5.524, 0.0], [0.0, 0.0, 48.632]], "sites_fractional": [["Ga", 0.0169, 0.5053, 0.5757], ["Ga", 0.1692, 0.8369, 0.5757], ["Ga", 0.0047, 0.0024, 0.5784], ["Ga", 0.1556, 0.3314, 0.5767], ["Ga", 0.3226, 0.6518, 0.5771], ["Ga", 0.3355, 0.1813, 0.5803], ["Ga", 0.5053, 0.5176, 0.5779], ["Ga", 0.6467, 0.8072, 0.5795], ["Ga", 0.5013, 0.9937, 0.5777], ["Ga", 0.6703, 0.3372, 0.5766], ["Ga", 0.8415, 0.6723, 0.577], ["Ga", 0.8356, 0.1614, 0.5728], ["N", 0.1721, 0.6749, 0.5615], ["N", 0.3404, 0.0109, 0.5666], ["N", 0.1694, 0.1676, 0.5634], ["N", 0.3304, 0.4919, 0.563], ["N", 0.4922, 0.8238, 0.5638], ["N", 0.5039, 0.3428, 0.5654], ["N", 0.6762, 0.6659, 0.5619], ["N", 0.8245, 0.9867, 0.567], ["N", 0.6676, 0.1658, 0.5649], ["N", 0.843, 0.502, 0.5656], ["N", 0.004, 0.8386, 0.5625], ["N", 0.993, 0.3297, 0.5614], ["Ga", 0.1681, 0.6684, 0.5225], ["Ga", 0.3342, 0.0024, 0.5249], ["Ga", 0.1676, 0.1665, 0.5239], ["Ga", 0.3332, 0.4989, 0.5234], ["Ga", 0.4987, 0.8315, 0.5239], ["Ga", 0.499, 0.3349, 0.5246], ["Ga", 0.668, 0.6665, 0.523], ["Ga", 0.832, 0.9955, 0.5244], ["Ga", 0.666, 0.1665, 0.5236], ["Ga", 0.8353, 0.5013, 0.5243], ["Ga", 0.0002, 0.8339, 0.5234], ["Ga", 0.0002, 0.3337, 0.5221], ["N", 0.0, 0.5, 0.5104], ["N", 0.1667, 0.8333, 0.5104], ["N", 0.0, 0.0, 0.5104], ["N", 0.1667, 0.3333, 0.5104], ["N", 0.3333, 0.6667, 0.5104], ["N", 0.3333, 0.1667, 0.5104], ["N", 0.5, 0.5, 0.5104], ["N", 0.6667, 0.8333, 0.5104], ["N", 0.5, 0.0, 0.5104], ["N", 0.6667, 0.3333, 0.5104], ["N", 0.8333, 0.6667, 0.5104], ["N", 0.8333, 0.1667, 0.5104], ["Ga", 0.0, 0.5, 0.4701], ["Ga", 0.1667, 0.8333, 0.4701], ["Ga", 0.0, 0.0, 0.4701], ["Ga", 0.1667, 0.3333, 0.4701], ["Ga", 0.3333, 0.6667, 0.4701], ["Ga", 0.3333, 0.1667, 0.4701], ["Ga", 0.5, 0.5, 0.4701], ["Ga", 0.6667, 0.8333, 0.4701], ["Ga", 0.5, 0.0, 0.4701], ["Ga", 0.6667, 0.3333, 0.4701], ["Ga", 0.8333, 0.6667, 0.4701], ["Ga", 0.8333, 0.1667, 0.4701], ["N", 0.1667, 0.6667, 0.457], ["N", 0.3333, 1.0, 0.457], ["N", 0.1667, 0.1667, 0.457], ["N", 0.3333, 0.5, 0.457], ["N", 0.5, 0.8333, 0.457], ["N", 0.5, 0.3333, 0.457], ["N", 0.6667, 0.6667, 0.457], ["N", 0.8333, 1.0, 0.457], ["N", 0.6667, 0.1667, 0.457], ["N", 0.8333, 0.5, 0.457], ["N", 0.0, 0.8333, 0.457], ["N", 1.0, 0.3333, 0.457], ["Ga", 0.1667, 0.6667, 0.4167], ["Ga", 0.3333, 1.0, 0.4167], ["Ga", 0.1667, 0.1667, 0.4167], ["Ga", 0.3333, 0.5, 0.4167], ["Ga", 0.5, 0.8333, 0.4167], ["Ga", 0.5, 0.3333, 0.4167], ["Ga", 0.6667, 0.6667, 0.4167], ["Ga", 0.8333, 1.0, 0.4167], ["Ga", 0.6667, 0.1667, 0.4167], ["Ga", 0.8333, 0.5, 0.4167], ["Ga", 0.0, 0.8333, 0.4167], ["Ga", 1.0, 0.3333, 0.4167], ["N", 0.0, 0.5, 0.4036], ["N", 0.1667, 0.8333, 0.4036], ["N", 0.0, 0.0, 0.4036], ["N", 0.1667, 0.3333, 0.4036], ["N", 0.3333, 0.6667, 0.4036], ["N", 0.3333, 0.1667, 0.4036], ["N", 0.5, 0.5, 0.4036], ["N", 0.6667, 0.8333, 0.4036], ["N", 0.5, 0.0, 0.4036], ["N", 0.6667, 0.3333, 0.4036], ["N", 0.8333, 0.6667, 0.4036], ["N", 0.8333, 0.1667, 0.4036], ["Ga", 0.0, 0.5, 0.3633], ["Ga", 0.1667, 0.8333, 0.3633], ["Ga", 0.0, 0.0, 0.3633], ["Ga", 0.1667, 0.3333, 0.3633], ["Ga", 0.3333, 0.6667, 0.3633], ["Ga", 0.3333, 0.1667, 0.3633], ["Ga", 0.5, 0.5, 0.3633], ["Ga", 0.6667, 0.8333, 0.3633], ["Ga", 0.5, 0.0, 0.3633], ["Ga", 0.6667, 0.3333, 0.3633], ["Ga", 0.8333, 0.6667, 0.3633], ["Ga", 0.8333, 0.1667, 0.3633], ["N", 0.1667, 0.6667, 0.3502], ["N", 0.3333, 1.0, 0.3502], ["N", 0.1667, 0.1667, 0.3502], ["N", 0.3333, 0.5, 0.3502], ["N", 0.5, 0.8333, 0.3502], ["N", 0.5, 0.3333, 0.3502], ["N", 0.6667, 0.6667, 0.3502], ["N", 0.8333, 1.0, 0.3502], ["N", 0.6667, 0.1667, 0.3502], ["N", 0.8333, 0.5, 0.3502], ["N", 0.0, 0.8333, 0.3502], ["N", 1.0, 0.3333, 0.3502], ["H", 0.3333, 1.0, 0.3292], ["H", 0.1667, 0.1667, 0.3292], ["H", 0.3333, 0.5, 0.3292], ["H", 0.5, 0.8333, 0.3292], ["H", 0.6667, 0.6667, 0.3292], ["H", 0.6667, 0.1667, 0.3292], ["H", 0.8333, 0.5, 0.3292], ["H", 0.0, 0.8333, 0.3292], ["H", 1.0, 0.3333, 0.3292], ["Ga", 0.0044, 0.5, 0.0021], ["Ga", 0.1677, 0.8363, 0.0025], ["Ga", 0.9947, 0.9981, 0.9995], ["Ga", 0.1656, 0.3326, 0.9996], ["Ga", 0.3373, 0.6759, 0.9995], ["Ga", 0.3262, 0.164, 0.9995], ["Ga", 0.4965, 0.4972, 0.9991], ["Ga", 0.6671, 0.8331, 0.9972], ["Ga", 0.4981, 0.0043, 0.0025], ["Ga", 0.6655, 0.3355, 0.9995], ["Ga", 0.8384, 0.6672, 0.999], ["Ga", 0.8344, 0.1713, 0.0008], ["N", 0.1704, 0.6704, 0.0139], ["N", 0.3296, 0.0022, 0.0148], ["N", 0.1606, 0.1651, 0.0133], ["N", 0.3327, 0.5046, 0.0119], ["N", 0.505, 0.8386, 0.0133], ["N", 0.4955, 0.3304, 0.0126], ["N", 0.6687, 0.6655, 0.011], ["N", 0.8282, 1.0, 0.0126], ["N", 0.6668, 0.171, 0.0131], ["N", 0.8354, 0.5007, 0.0132], ["N", 0.9991, 0.8328, 0.0133], ["N", 0.0025, 0.3347, 0.0149], ["Ga", 0.1677, 0.6671, 0.0538], ["Ga", 0.3327, 0.0008, 0.0542], ["Ga", 0.1655, 0.1664, 0.0531], ["Ga", 0.3327, 0.5005, 0.0527], ["Ga", 0.5013, 0.8339, 0.0532], ["Ga", 0.499, 0.3325, 0.0529], ["Ga", 0.6671, 0.6668, 0.0523], ["Ga", 0.8321, 0.9997, 0.0528], ["Ga", 0.6673, 0.1679, 0.0533], ["Ga", 0.8334, 0.5002, 0.0533], ["Ga", 0.9994, 0.8332, 0.0534], ["Ga", 0.0007, 0.3333, 0.054], ["N", 0.0, 0.5, 0.0666], ["N", 0.1667, 0.8333, 0.0666], ["N", 0.0, 0.0, 0.0666], ["N", 0.1667, 0.3333, 0.0666], ["N", 0.3333, 0.6667, 0.0666], ["N", 0.3333, 0.1667, 0.0666], ["N", 0.5, 0.5, 0.0666], ["N", 0.6667, 0.8333, 0.0666], ["N", 0.5, 0.0, 0.0666], ["N", 0.6667, 0.3333, 0.0666], ["N", 0.8333, 0.6667, 0.0666], ["N", 0.8333, 0.1667, 0.0666], ["Ga", 0.0, 0.5, 0.1068], ["Ga", 0.1667, 0.8333, 0.1068], ["Ga", 0.0, 0.0, 0.1068], ["Ga", 0.1667, 0.3333, 0.1068], ["Ga", 0.3333, 0.6667, 0.1068], ["Ga", 0.3333, 0.1667, 0.1068], ["Ga", 0.5, 0.5, 0.1068], ["Ga", 0.6667, 0.8333, 0.1068], ["Ga", 0.5, 0.0, 0.1068], ["Ga", 0.6667, 0.3333, 0.1068], ["Ga", 0.8333, 0.6667, 0.1068], ["Ga", 0.8333, 0.1667, 0.1068], ["N", 0.1667, 0.6667, 0.12], ["N", 0.3333, 1.0, 0.12], ["N", 0.1667, 0.1667, 0.12], ["N", 0.3333, 0.5, 0.12], ["N", 0.5, 0.8333, 0.12], ["N", 0.5, 0.3333, 0.12], ["N", 0.6667, 0.6667, 0.12], ["N", 0.8333, 1.0, 0.12], ["N", 0.6667, 0.1667, 0.12], ["N", 0.8333, 0.5, 0.12], ["N", 0.0, 0.8333, 0.12], ["N", 1.0, 0.3333, 0.12], ["Ga", 0.1667, 0.6667, 0.1602], ["Ga", 0.3333, 1.0, 0.1602], ["Ga", 0.1667, 0.1667, 0.1602], ["Ga", 0.3333, 0.5, 0.1602], ["Ga", 0.5, 0.8333, 0.1602], ["Ga", 0.5, 0.3333, 0.1602], ["Ga", 0.6667, 0.6667, 0.1602], ["Ga", 0.8333, 1.0, 0.1602], ["Ga", 0.6667, 0.1667, 0.1602], ["Ga", 0.8333, 0.5, 0.1602], ["Ga", 0.0, 0.8333, 0.1602], ["Ga", 1.0, 0.3333, 0.1602], ["N", 0.0, 0.5, 0.1734], ["N", 0.1667, 0.8333, 0.1734], ["N", 0.0, 0.0, 0.1734], ["N", 0.1667, 0.3333, 0.1734], ["N", 0.3333, 0.6667, 0.1734], ["N", 0.3333, 0.1667, 0.1734], ["N", 0.5, 0.5, 0.1734], ["N", 0.6667, 0.8333, 0.1734], ["N", 0.5, 0.0, 0.1734], ["N", 0.6667, 0.3333, 0.1734], ["N", 0.8333, 0.6667, 0.1734], ["N", 0.8333, 0.1667, 0.1734], ["Ga", 0.0, 0.5, 0.2136], ["Ga", 0.1667, 0.8333, 0.2136], ["Ga", 0.0, 0.0, 0.2136], ["Ga", 0.1667, 0.3333, 0.2136], ["Ga", 0.3333, 0.6667, 0.2136], ["Ga", 0.3333, 0.1667, 0.2136], ["Ga", 0.5, 0.5, 0.2136], ["Ga", 0.6667, 0.8333, 0.2136], ["Ga", 0.5, 0.0, 0.2136], ["Ga", 0.6667, 0.3333, 0.2136], ["Ga", 0.8333, 0.6667, 0.2136], ["Ga", 0.8333, 0.1667, 0.2136], ["N", 0.1667, 0.6667, 0.2268], ["N", 0.3333, 1.0, 0.2268], ["N", 0.1667, 0.1667, 0.2268], ["N", 0.3333, 0.5, 0.2268], ["N", 0.5, 0.8333, 0.2268], ["N", 0.5, 0.3333, 0.2268], ["N", 0.6667, 0.6667, 0.2268], ["N", 0.8333, 1.0, 0.2268], ["N", 0.6667, 0.1667, 0.2268], ["N", 0.8333, 0.5, 0.2268], ["N", 0.0, 0.8333, 0.2268], ["N", 1.0, 0.3333, 0.2268], ["H", 0.3333, 1.0, 0.2478], ["H", 0.1667, 0.1667, 0.2478], ["H", 0.3333, 0.5, 0.2478], ["H", 0.5, 0.8333, 0.2478], ["H", 0.6667, 0.6667, 0.2478], ["H", 0.6667, 0.1667, 0.2478], ["H", 0.8333, 0.5, 0.2478], ["H", 0.0, 0.8333, 0.2478], ["H", 1.0, 0.3333, 0.2478], ["N", 0.8019, 0.0094, 0.9154], ["Si", 0.4875, 0.8961, 0.8522], ["O", 0.5742, 0.3109, 0.6719], ["Si", 0.5704, 0.2401, 0.7408], ["Si", 0.6673, 0.0291, 0.9049], ["Nb", 0.3546, 0.9157, 0.9383], ["Nb", 0.3119, 0.3391, 0.8667], ["O", 0.8701, 0.1253, 0.7359], ["O", 0.5461, 0.3417, 0.7197], ["O", 0.1401, 0.8023, 0.6123], ["Si", 0.0327, 0.2224, 0.8301], ["O", 0.4919, 0.0605, 0.7962], ["N", 0.0426, 0.4991, 0.9632], ["N", 0.5898, 0.9143, 0.8227], ["O", 0.8564, 0.4769, 0.9212], ["Nb", 0.6478, 0.5005, 0.6939], ["Nb", 0.3005, 0.1712, 0.7183], ["Si", 0.4973, 0.7658, 0.9412], ["N", 0.5777, 0.3364, 0.8265], ["O", 0.458, 0.0275, 0.9667], ["O", 0.3139, 0.0381, 0.9195], ["N", 0.5154, 0.9097, 0.9223], ["O", 0.091, 0.0628, 0.9197], ["Si", 0.2433, 0.646, 0.7119], ["O", 0.4824, 0.4577, 0.8816], ["O", 0.6519, 0.945, 0.711], ["O", 0.3219, 0.2884, 0.9177], ["O", 0.1352, 0.3153, 0.962], ["O", 0.3688, 0.9463, 0.8501], ["O", 0.2297, 0.5062, 0.6968], ["Si", 0.8481, 0.336, 0.9055], ["O", 0.0571, 0.0657, 0.6648], ["N", 0.1438, 0.1342, 0.741], ["Nb", 0.466, 0.4818, 0.924], ["Nb", 0.6976, 0.6826, 0.7611], ["O", 0.1658, 0.8184, 0.9634], ["N", 0.2011, 0.7153, 0.9168], ["O", 0.3435, 0.4055, 0.8303], ["O", 0.0432, 0.3714, 0.8359], ["N", 0.2269, 0.0197, 0.6968], ["O", 0.6672, 0.3667, 0.9624], ["Si", 0.7379, 0.9826, 0.8433], ["Si", 0.0062, 0.3324, 0.9519], ["O", 0.5427, 0.9724, 0.6134], ["Nb", 0.0581, 0.6488, 0.9425], ["N", 0.6419, 0.9999, 0.8701], ["O", 0.8618, 0.3639, 0.8729], ["O", 0.137, 0.3451, 0.6489], ["Si", 0.9819, 0.4592, 0.8503], ["Si", 0.3507, 0.472, 0.6866], ["Nb", 0.1896, 0.5424, 0.6399], ["O", 0.5034, 0.9728, 0.6676], ["O", 0.3953, 0.7912, 0.7841], ["O", 0.0349, 0.1965, 0.6051], ["O", 0.6397, 0.9875, 0.7654], ["O", 0.2249, 0.4293, 0.8833], ["N", 0.4253, 0.6272, 0.9192], ["N", 0.1563, 0.5078, 0.603], ["O", 0.6644, 0.1795, 0.7281], ["Si", 0.067, 0.9446, 0.6825], ["Si", 0.2483, 0.1352, 0.9317], ["O", 0.8666, 0.1117, 0.8275], ["O", 0.8404, 0.5566, 0.6867], ["Si", 0.2802, 0.3683, 0.7989], ["O", 0.2652, 0.1336, 0.964], ["O", 0.3283, 0.7409, 0.637], ["O", 0.6492, 0.3387, 0.6144], ["Si", 0.7494, 0.4974, 0.9428], ["O", 0.9449, 0.9062, 0.706], ["Nb", 0.2684, 0.6207, 0.8881], ["Si", 0.5419, 0.6488, 0.6424], ["Si", 0.5328, 0.9407, 0.792], ["Nb", 0.5297, 0.3506, 0.6388], ["O", 0.307, 0.3102, 0.6892], ["O", 0.6615, 0.542, 0.9237], ["O", 0.7045, 0.1923, 0.9112], ["O", 0.1118, 0.1819, 0.8529], ["O", 0.113, 0.6671, 0.7022], ["O", 0.3705, 0.7433, 0.9627], ["Si", 0.3659, 0.6498, 0.7687], ["Si", 0.8796, 0.8049, 0.8648], ["O", 0.519, 0.6711, 0.7594], ["O", 0.8671, 0.6383, 0.9598], ["N", 0.399, 0.733, 0.8646], ["O", 0.1036, 0.59, 0.8662], ["O", 0.8584, 0.2151, 0.9644], ["O", 0.6325, 0.7966, 0.9594], ["Nb", 0.9015, 0.9327, 0.9269], ["O", 0.882, 0.8, 0.8982], ["N", 0.6081, 0.5418, 0.653], ["O", 0.377, 0.3208, 0.7823], ["O", 0.6265, 0.3135, 0.7701], ["O", 0.4648, 0.473, 0.9622], ["N", 0.5787, 0.8054, 0.6574], ["O", 0.3924, 0.7698, 0.702], ["O", 0.0425, 0.8767, 0.8538], ["Nb", 0.7418, 0.516, 0.8243], ["O", 0.3229, 0.1628, 0.8704], ["O", 0.5049, 0.5594, 0.7006], ["O", 0.1163, 0.2466, 0.8008], ["N", 0.5335, 0.6576, 0.6074], ["O", 0.8529, 0.8696, 0.763], ["O", 0.4071, 0.1216, 0.7444], ["O", 0.8004, 0.8833, 0.8528], ["Nb", 0.2386, 0.0108, 0.8483], ["O", 0.0367, 0.5575, 0.654], ["Si", 0.0045, 0.6472, 0.6768], ["Si", 0.4855, 0.8776, 0.6401], ["Nb", 0.9577, 0.0151, 0.7371], ["O", 0.9853, 0.339, 0.9185], ["O", 0.9257, 0.9281, 0.9652], ["Nb", 0.1389, 0.1878, 0.6349], ["O", 0.7869, 0.6442, 0.8533], ["O", 0.0432, 0.9749, 0.616], ["O", 0.9033, 0.4989, 0.8262], ["O", 0.2557, 0.628, 0.7442], ["O", 0.8641, 0.7026, 0.6143], ["O", 0.2799, 0.0885, 0.8145], ["O", 0.7232, 0.6086, 0.7287], ["Nb", 0.4746, 0.2262, 0.7974], ["Si", 0.0159, 0.8168, 0.6264], ["N", 0.0268, 0.8016, 0.6621], ["Si", 0.7015, 0.0598, 0.736], ["Si", 0.5383, 0.8716, 0.6869], ["O", 0.2899, 0.5085, 0.7864], ["N", 0.3317, 0.2436, 0.6208], ["O", 0.3747, 0.538, 0.6544], ["N", 0.7229, 0.6006, 0.7917]]}, "definitions": "The barrier for holes is the channel's valence edge less the insulator's, and that for electrons is the insulator's conduction edge less the channel's. By our own rule, the glass's valence edge passes over one filled level for every 20 anions, which in oxides usually puts it 0.2 to 0.7 eV under the highest, and with nitrogen can put it further. Its conduction edge passes over up to as many empty levels that are spread over fewer than ten atoms.", "run_times": ["r²SCAN and HSE06 on the channel's crystal (4 atoms): 11 s on 16 vCPUs (Intel Xeon).", "melt, quench and vibrations of the glass with PET-MAD, 6 runs (111 atoms): 1,052 to 2,644 s each on 4 vCPUs (AMD EPYC, Intel Xeon).", "r²SCAN relaxation of the glass in the DFT code, 6 runs (111 atoms): 188 to 698 s each on 16 vCPUs (AMD EPYC).", "levels of the glass in the DFT code, once with HSE06 and twice with dielectric-dependent PBE0, 6 runs (111 atoms): 223 to 380 s each on 16 vCPUs (AMD EPYC).", "melt and quench of the insulator on the channel with PET-MAD, 10 runs (296 atoms): 848 to 4,477 s each on 16 vCPUs (AMD EPYC, Intel Xeon).", "r²SCAN relaxation of the stack in the DFT code, 10 runs (386 atoms): 405 to 995 s each on 16 vCPUs (AMD EPYC, Intel Xeon)."]}